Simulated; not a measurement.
{"formula": "Co2RhAl3", "space_group": "P4/mmm", "property": "plasma frequency and Fermi velocity", "method": {"name": "r²SCAN", "program": "The DFT code and BoltzTraP2 26.3.1", "known_error": "In our tests on 28 metals, its plasma frequencies missed the measured ones by 13% in the median and were mostly too high, most of all in the magnets Fe and FeSn, at 1.7 and 2.6 times the measured."}, "notes": ["BoltzTraP2 interpolated the bands from 270 irreducible k-points. The sums over the Fermi surface are at 300 K, without spin–orbit coupling. The plasma frequency is Drude's, unscreened. All electrons are taken to have one mean free path λ, which isn't calculated. Correlations that make electrons heavier are left out.", "These are the figures of the magnetic order that is given, and can change much with that order.", "The remaining notes are on the crystal's structure and ground state.", "r²SCAN puts the magnetic metals Cr, Fe and Co too low in energy beside many of their compounds, so one that has been made can seem unstable, most of all where that element is among its competing phases.", "r²SCAN can give a metal moments that are too large, or that the real one lacks, and can choose the wrong order."], "values": {"plasma_frequency_eV": 4.05, "rms_fermi_velocity_1e5_m_per_s": 6.01, "resistivity_times_mean_free_path_1e-16_ohm_m2": 19.2, "lowest_plasma_frequency_eV": 3.13, "highest_plasma_frequency_eV": 4.44, "resistivity_times_mean_free_path_along_best_axis_1e-16_ohm_m2": 15.2, "resistivity_times_mean_free_path_along_worst_axis_1e-16_ohm_m2": 39.7}, "structure": {"cell": {"a": 2.901, "c": 8.567}, "sites": [["Co", "2g", 0, 0, 0.3388], ["Rh", "1a", 0, 0, 0], ["Al", "1d", 0.5, 0.5, 0.5], ["Al", "2h", 0.5, 0.5, 0.1791]], "relaxed_in": "r²SCAN", "starting_structure": "a calculated one from the Alexandria database"}, "ground_state": {"method": "r²SCAN", "program": "dft", "energy_above_hull_meV_per_atom": 8, "magnetic_order": "antiferromagnetic"}, "notes_on_the_results": {"notes": ["The plasma frequency is 4.44 eV in the ab plane and 3.13 along c, with a root mean square of 4.05. On their own k-mesh, these sums have 0.21 states per eV and atom at the Fermi level.", "The resistivity times λ is 15.2 × 10⁻¹⁶ Ω m² in the ab plane and 39.7 along c, with a harmonic mean of 19.2."]}, "run_times": {"this_property": ["r²SCAN single point with band energies (6 atoms, 1,152 k-points, bands at 105 k-points, spin-polarised): 28 s on 4 vCPUs (AMD EPYC).", "r²SCAN single point with band energies, 2 runs (6 atoms, 1,152 k-points, spin-polarised): 12 s (bands at 270 k-points) and 19 s (bands at 320 k-points) on 16 vCPUs (AMD EPYC).", "BoltzTraP2, band interpolation and Boltzmann transport, 2 runs (6 atoms, 10 bands): 12 s (270 irreducible k-points) and 13 s (105 irreducible k-points) on 4 vCPUs (Intel Xeon).", "Together these used 12 vCPU-minutes."]}}